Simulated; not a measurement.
{"material": "amorphous SrTiO₃ on monolayer WS₂", "family": "amorphous insulators on monolayer channels", "design": {"channel": "WS2", "host": "Ti", "guest": "Sr", "share": 0.5, "nitrogen": 0}, "what": "one periodic stack of amorphous SrTiO₃ and monolayer WS₂, with two interfaces", "formula": "Sr23Ti23W12H8O73S24", "method": "A stack is periodic, with one perfect trigonal prismatic sheet of 12 formula units between the two faces of a film of the insulator. The film was melted and quenched alone by the learned potential PET-MAD, with every mass set to 25 u, and four hydrogens on each face, which extra anions balance (two H₂O in an oxide). Restraints kept it within 21 Å, the anions apart, and each hydrogen on an anion near its face. That potential, with D3's dispersion, laid the sheet on the film and set the stack's height. Then r²SCAN+rVV10 relaxed its atoms for up to about eight steps at Γ, and r²SCAN at one other k-point lined up the sheet and the film's middle by the potentials at their atoms. The insulator's edges are medians over 6 cells of the glass alone, which PET-MAD quenched and r²SCAN relaxed. They are from PBE0 with 1/ε∞ of exact exchange, in one snapshot of PET-MAD's zero-point and 300 K vibrations. The sheet is cut from the 2H crystal, as r²SCAN+rVV10 relaxes that. Its edges are the free sheet's in HSE06, each moved as spin–orbit coupling moves r²SCAN's. The code is our DFT code, but for the crystal, the spin–orbit shifts and the glass's ε∞, which are VASP's.", "check_against_measurements": {"summary": "This method failed its check, against 20 barriers for holes by photoemission on MoS₂ and WS₂ of one or more layers. A change of insulator was 1.31 eV off (root mean square), where 0.5 was allowed and predicting no change gives 1.28. The values were 1.0 eV off, and the worst, one each of TiO₂ and ZnO, 2.5 eV. Three changes of channel on silica were 0.95 eV off, against 0.57. Six conduction edges by internal photoemission were from 0.4 eV too low to 1.4 eV too high. These figures are from before hydrogen was tethered to the anions in the melt. The channel's gap, which the barrier for electrons subtracts, is unchecked, as are the density, the permittivity and the bonds.", "properties": {}}, "caveats": ["The barriers rest on the dipoles of the film's faces, which the potential and the assumed amount of hydrogen set, and the standard errors leave that out. The potential feels no long-range field, and nothing keeps a film unpolarised. So a stack's barriers are for the film's middle, between faces whose own can differ by 2 eV. An insulator that is grown on a sheet may meet it quite differently, and its screening of the sheet's gap isn't included.", "A stack has a gap if r²SCAN gives it over 0.3 eV at its one k-point. The others are averaged in, and the mean is unsound if they are the majority.", "By our own rule, a cell is partly crystallised if its cations' strongest Bragg peak is over half a perfect crystal's. Glassy ones have 0.15 to 0.4 of it, and some lie between.", "The hybrid's gaps of these glasses can miss those of real films by about 2 eV either way. Silica's is 9.9 eV against a measured 8.9 (Afanas'ev and Stesmans, 2000).", "The quick quench leaves defects in some films, such as molecules of water, or silicon with under four anions."], "this_stack": {"electron_barrier_ev": 2.361, "hole_barrier_ev": 1.295, "r2scan_gap_at_one_k_point_ev": 2.142}, "mean_of_all_stacks": {"electron_barrier_ev": 2.744, "hole_barrier_ev": 0.913, "percent_with_a_gap": 100.0}, "partly_crystallised": false, "strongest_bragg_peak_of_the_cations": 0.235, "closest_pair_across_without_hydrogen": {"atoms": "S–O", "angstrom": 2.75}, "hydrogens_on_no_anion": 0, "oxygens_with_two_or_more_hydrogens": 0, "quench_ps": 15.3, "structure_from_learned_potential": {"lattice_angstrom": [[10.97, 0.0, 0.0], [-5.485, 9.5, 0.0], [0.0, 0.0, 24.886]], "sites_fractional": [["W", 0.1589, 0.6583, 0.0452], ["S", 0.8267, 0.3256, 0.9819], ["S", 0.8265, 0.3268, 0.1073], ["W", 0.3265, 0.9939, 0.0448], ["S", 0.9939, 0.6596, 0.9815], ["S", 0.9927, 0.6597, 0.1075], ["W", 0.1606, 0.1613, 0.0444], ["S", 0.8291, 0.8292, 0.9814], ["S", 0.8267, 0.8266, 0.1074], ["W", 0.3259, 0.4924, 0.0441], ["S", 0.9939, 0.1613, 0.9822], ["S", 0.9944, 0.1606, 0.1077], ["W", 0.4932, 0.8273, 0.0439], ["S", 0.1593, 0.4925, 0.9818], ["S", 0.161, 0.4931, 0.108], ["W", 0.4935, 0.3277, 0.0434], ["S", 0.1607, 0.9947, 0.9819], ["S", 0.1604, 0.9945, 0.1072], ["W", 0.6621, 0.6609, 0.0433], ["S", 0.3258, 0.3267, 0.9812], ["S", 0.3281, 0.3275, 0.107], ["W", 0.8285, 0.994, 0.045], ["S", 0.4929, 0.66, 0.9814], ["S", 0.4947, 0.6608, 0.1055], ["W", 0.6599, 0.1605, 0.0445], ["S", 0.3229, 0.8251, 0.9829], ["S", 0.3279, 0.8277, 0.1073], ["W", 0.8272, 0.4935, 0.044], ["S", 0.4932, 0.1594, 0.9813], ["S", 0.4933, 0.1624, 0.1061], ["W", 0.9936, 0.8265, 0.0445], ["S", 0.6607, 0.493, 0.9807], ["S", 0.6612, 0.4945, 0.1058], ["W", 0.994, 0.3269, 0.045], ["S", 0.6632, 0.9955, 0.9824], ["S", 0.6594, 0.9927, 0.1066], ["O", 0.2014, 0.5729, 0.5394], ["O", 0.9141, 0.4476, 0.5746], ["O", 0.4712, 0.6576, 0.4919], ["Ti", 0.9406, 0.1666, 0.2563], ["O", 0.3843, 0.2401, 0.8676], ["Sr", 0.6307, 0.2765, 0.7115], ["O", 0.483, 0.9203, 0.8764], ["Sr", 0.5736, 0.9034, 0.2522], ["Ti", 0.0576, 0.9084, 0.3663], ["O", 0.2789, 0.4301, 0.8519], ["O", 0.5997, 0.4773, 0.3546], ["Sr", 0.829, 0.2293, 0.4107], ["O", 0.328, 0.8809, 0.2462], ["O", 0.0776, 0.129, 0.8711], ["O", 0.7644, 0.4123, 0.2476], ["Ti", 0.4091, 0.3178, 0.5378], ["Ti", 0.2247, 0.2497, 0.8362], ["Sr", 0.7597, 0.5525, 0.5674], ["Sr", 0.2734, 0.4597, 0.2788], ["Sr", 0.7889, 0.1789, 0.5822], ["O", 0.4003, 0.0327, 0.4866], ["O", 0.8854, 0.0818, 0.7159], ["Ti", 0.0826, 0.2406, 0.6904], ["Ti", 0.5086, 0.2862, 0.3631], ["O", 0.002, 0.0467, 0.5018], ["Ti", 0.2995, 0.938, 0.4258], ["O", 0.6726, 0.9114, 0.5818], ["O", 0.2603, 0.3671, 0.519], ["Sr", 0.9612, 0.9765, 0.7924], ["O", 0.3379, 0.2714, 0.3235], ["O", 0.6275, 0.8254, 0.6874], ["O", 0.2632, 0.7752, 0.7948], ["O", 0.4947, 0.4875, 0.572], ["O", 0.5448, 0.4146, 0.2177], ["O", 0.1137, 0.0461, 0.6882], ["O", 0.4421, 0.3121, 0.4652], ["O", 0.8475, 0.1073, 0.3227], ["O", 0.3468, 0.8114, 0.6877], ["O", 0.6642, 0.8059, 0.3207], ["O", 0.8166, 0.0465, 0.2135], ["O", 0.1568, 0.7986, 0.3594], ["O", 0.6896, 0.1602, 0.4929], ["Sr", 0.1365, 0.4761, 0.7859], ["O", 0.0271, 0.0528, 0.3766], ["Sr", 0.2909, 0.9733, 0.8631], ["O", 0.879, 0.7702, 0.7327], ["O", 0.1028, 0.8807, 0.4443], ["O", 0.9907, 0.2758, 0.5119], ["O", 0.1258, 0.1968, 0.2478], ["Sr", 0.1549, 0.8612, 0.7346], ["O", 0.3762, 0.8299, 0.4173], ["O", 0.1381, 0.2496, 0.765], ["O", 0.2912, 0.4805, 0.375], ["O", 0.9674, 0.4898, 0.4557], ["O", 0.9768, 0.6705, 0.2622], ["O", 0.6416, 0.0761, 0.6615], ["Ti", 0.5579, 0.2089, 0.4827], ["Ti", 0.517, 0.8546, 0.6222], ["Sr", 0.8888, 0.906, 0.643], ["Ti", 0.3728, 0.5612, 0.5459], ["Sr", 0.2529, 0.9678, 0.6068], ["O", 0.9172, 0.4427, 0.3456], ["O", 0.7514, 0.9051, 0.8516], ["Ti", 0.5833, 0.2667, 0.2401], ["Ti", 0.8718, 0.6199, 0.7012], ["O", 0.7057, 0.5141, 0.6646], ["O", 0.5644, 0.2149, 0.3104], ["Sr", 0.5138, 0.6627, 0.853], ["O", 0.6199, 0.1349, 0.2079], ["Sr", 0.4929, 0.5441, 0.6861], ["Sr", 0.5488, 0.9045, 0.4932], ["Ti", 0.9665, 0.8604, 0.4977], ["Sr", 0.2243, 0.2604, 0.4181], ["O", 0.5714, 0.293, 0.5487], ["Ti", 0.5307, 0.3523, 0.8232], ["Ti", 0.2445, 0.1377, 0.2731], ["O", 0.2722, 0.3196, 0.6731], ["O", 0.1646, 0.6115, 0.29], ["Ti", 0.2899, 0.1814, 0.7195], ["Ti", 0.1589, 0.7744, 0.2852], ["O", 0.7306, 0.9472, 0.4181], ["Sr", 0.7115, 0.6293, 0.2689], ["O", 0.641, 0.2926, 0.4151], ["Ti", 0.0956, 0.1939, 0.547], ["O", 0.0268, 0.7128, 0.6575], ["Ti", 0.9462, 0.4805, 0.2769], ["O", 0.3449, 0.0929, 0.3868], ["O", 0.9878, 0.351, 0.2455], ["O", 0.3866, 0.1144, 0.686], ["O", 0.9934, 0.829, 0.5643], ["Ti", 0.0197, 0.4537, 0.519], ["Sr", 0.5299, 0.6428, 0.3996], ["O", 0.4936, 0.6505, 0.2353], ["O", 0.9459, 0.3718, 0.8559], ["Sr", 0.1564, 0.5964, 0.6359], ["Ti", 0.6961, 0.9992, 0.7127], ["Sr", 0.7151, 0.1164, 0.854], ["Ti", 0.4099, 0.8036, 0.7544], ["O", 0.239, 0.0815, 0.7857], ["O", 0.4169, 0.8965, 0.579], ["O", 0.25, 0.1601, 0.5632], ["O", 0.6355, 0.5304, 0.8454], ["O", 0.3733, 0.1451, 0.2272], ["O", 0.8755, 0.7859, 0.3593], ["O", 0.4105, 0.6422, 0.763], ["Ti", 0.8106, 0.9396, 0.3592], ["Sr", 0.1705, 0.5978, 0.3939], ["O", 0.0076, 0.165, 0.6113], ["Sr", 0.8665, 0.5482, 0.8436], ["O", 0.8073, 0.7025, 0.4811], ["O", 0.4095, 0.6533, 0.6133], ["O", 0.9045, 0.5189, 0.75], ["O", 0.0601, 0.3878, 0.6901], ["O", 0.5853, 0.9786, 0.7711], ["O", 0.4638, 0.3479, 0.7537], ["O", 0.0291, 0.8112, 0.8503], ["O", 0.6486, 0.2853, 0.8144], ["Sr", 0.8199, 0.5584, 0.4069], ["O", 0.1294, 0.9524, 0.2932], ["H", 0.7154, 0.1605, 0.1982], ["H", 0.3458, 0.974, 0.2341], ["H", 0.4819, 0.6277, 0.1975], ["H", 0.4589, 0.3794, 0.1975], ["H", 0.8047, 0.9134, 0.8836], ["H", 0.0037, 0.3694, 0.8846], ["H", 0.9986, 0.8441, 0.8806], ["H", 0.4754, 0.8933, 0.9134]]}, "structure_after_r2scan": {"lattice_angstrom": [[10.97, 0.0, 0.0], [-5.485, 9.5, 0.0], [0.0, 0.0, 24.886]], "sites_fractional": [["W", 0.1988, 0.7219, 0.0462], ["S", 0.867, 0.3914, 0.9815], ["S", 0.8652, 0.3885, 0.1076], ["W", 0.3668, 0.0571, 0.0444], ["S", 0.034, 0.7221, 0.9821], ["S", 0.0319, 0.7233, 0.1086], ["W", 0.1998, 0.224, 0.0435], ["S", 0.8685, 0.89, 0.9803], ["S", 0.8665, 0.8904, 0.1069], ["W", 0.3657, 0.556, 0.0442], ["S", 0.0343, 0.2256, 0.9803], ["S", 0.033, 0.2221, 0.1071], ["W", 0.5332, 0.8911, 0.043], ["S", 0.1989, 0.5571, 0.9817], ["S", 0.1998, 0.5546, 0.1085], ["W", 0.5334, 0.3905, 0.0437], ["S", 0.1998, 0.0563, 0.9813], ["S", 0.1996, 0.0574, 0.1072], ["W", 0.7012, 0.7241, 0.0433], ["S", 0.3671, 0.3908, 0.9804], ["S", 0.366, 0.3895, 0.1069], ["W", 0.8683, 0.0572, 0.0431], ["S", 0.5322, 0.7227, 0.9806], ["S", 0.5345, 0.7252, 0.1059], ["W", 0.6996, 0.2234, 0.0434], ["S", 0.3613, 0.8864, 0.9826], ["S", 0.3686, 0.8914, 0.1078], ["W", 0.8662, 0.5567, 0.0449], ["S", 0.5326, 0.2232, 0.9806], ["S", 0.5342, 0.2247, 0.1066], ["W", 0.0333, 0.8895, 0.0444], ["S", 0.7012, 0.5567, 0.9807], ["S", 0.6995, 0.5582, 0.1071], ["W", 0.033, 0.3894, 0.0446], ["S", 0.7017, 0.0576, 0.9801], ["S", 0.7014, 0.0565, 0.1049], ["O", 0.1921, 0.5543, 0.5395], ["O", 0.9043, 0.4312, 0.5743], ["O", 0.4621, 0.6373, 0.4948], ["Ti", 0.9308, 0.1446, 0.257], ["O", 0.3759, 0.2317, 0.8652], ["Sr", 0.602, 0.2482, 0.7058], ["O", 0.5056, 0.011, 0.8898], ["Sr", 0.56, 0.8781, 0.2548], ["Ti", 0.0454, 0.8854, 0.3659], ["O", 0.2578, 0.4103, 0.8528], ["O", 0.5908, 0.4549, 0.3534], ["Sr", 0.8175, 0.2079, 0.4126], ["O", 0.3168, 0.8566, 0.246], ["O", 0.0635, 0.1057, 0.8703], ["O", 0.7586, 0.3859, 0.2449], ["Ti", 0.3954, 0.2949, 0.5411], ["Ti", 0.2083, 0.2317, 0.8347], ["Sr", 0.7477, 0.5319, 0.5676], ["Sr", 0.2652, 0.4364, 0.2812], ["Sr", 0.7755, 0.1629, 0.5814], ["O", 0.3844, 0.0105, 0.4881], ["O", 0.8695, 0.0682, 0.7147], ["Ti", 0.0672, 0.226, 0.6897], ["Ti", 0.5012, 0.2631, 0.3613], ["O", 0.9868, 0.0259, 0.5013], ["Ti", 0.2867, 0.9169, 0.4269], ["O", 0.6555, 0.8926, 0.5821], ["O", 0.2486, 0.3465, 0.521], ["Sr", 0.9405, 0.9572, 0.7899], ["O", 0.3283, 0.2478, 0.3238], ["O", 0.6037, 0.8073, 0.6893], ["O", 0.2854, 0.782, 0.8047], ["O", 0.4826, 0.4652, 0.5758], ["O", 0.5423, 0.3963, 0.2166], ["O", 0.092, 0.0258, 0.6902], ["O", 0.4302, 0.2925, 0.4686], ["O", 0.8388, 0.0859, 0.3233], ["O", 0.323, 0.7869, 0.6933], ["O", 0.6517, 0.7837, 0.3228], ["O", 0.8036, 0.0265, 0.2139], ["O", 0.1434, 0.7748, 0.3603], ["O", 0.6738, 0.1379, 0.4932], ["Sr", 0.131, 0.4685, 0.7834], ["O", 0.0179, 0.0316, 0.3766], ["Sr", 0.2771, 0.9726, 0.8656], ["O", 0.8467, 0.7506, 0.7285], ["O", 0.0879, 0.86, 0.4442], ["O", 0.9793, 0.2578, 0.511], ["O", 0.1146, 0.1718, 0.2483], ["Sr", 0.1431, 0.8334, 0.7432], ["O", 0.3645, 0.81, 0.4184], ["O", 0.1189, 0.2327, 0.7655], ["O", 0.2869, 0.4606, 0.377], ["O", 0.9597, 0.4726, 0.4552], ["O", 0.9652, 0.6463, 0.2635], ["O", 0.6205, 0.0554, 0.659], ["Ti", 0.5412, 0.1875, 0.4833], ["Ti", 0.5006, 0.835, 0.6226], ["Sr", 0.8742, 0.887, 0.6418], ["Ti", 0.3618, 0.5398, 0.5485], ["Sr", 0.227, 0.9404, 0.6094], ["O", 0.9049, 0.4185, 0.3454], ["O", 0.7203, 0.8847, 0.8518], ["Ti", 0.5765, 0.2443, 0.2382], ["Ti", 0.8683, 0.6121, 0.7018], ["O", 0.7033, 0.4878, 0.6664], ["O", 0.5592, 0.1931, 0.3088], ["Sr", 0.4928, 0.6254, 0.8536], ["O", 0.603, 0.1039, 0.2068], ["Sr", 0.4836, 0.5268, 0.687], ["Sr", 0.5323, 0.8826, 0.4944], ["Ti", 0.9471, 0.8386, 0.4957], ["Sr", 0.2163, 0.2395, 0.4191], ["O", 0.5569, 0.2682, 0.5509], ["Ti", 0.5229, 0.3364, 0.8195], ["Ti", 0.2356, 0.1146, 0.273], ["O", 0.2558, 0.3014, 0.6738], ["O", 0.1554, 0.589, 0.2914], ["Ti", 0.2665, 0.1576, 0.719], ["Ti", 0.1476, 0.7511, 0.2859], ["O", 0.7209, 0.9264, 0.4197], ["Sr", 0.7009, 0.6076, 0.2708], ["O", 0.6282, 0.2722, 0.4158], ["Ti", 0.0815, 0.1733, 0.547], ["O", 0.0164, 0.7122, 0.6566], ["Ti", 0.9385, 0.4578, 0.2771], ["O", 0.3399, 0.0725, 0.3873], ["O", 0.9848, 0.3299, 0.2464], ["O", 0.3629, 0.09, 0.6855], ["O", 0.9686, 0.8025, 0.5623], ["Ti", 0.0111, 0.4366, 0.5189], ["Sr", 0.5275, 0.62, 0.4038], ["O", 0.4836, 0.6267, 0.2364], ["O", 0.9454, 0.3676, 0.8556], ["Sr", 0.1427, 0.5851, 0.6354], ["Ti", 0.6814, 0.9855, 0.7109], ["Sr", 0.727, 0.1239, 0.8463], ["Ti", 0.4085, 0.79, 0.7557], ["O", 0.2208, 0.0652, 0.7864], ["O", 0.3903, 0.8667, 0.5811], ["O", 0.2327, 0.1368, 0.5647], ["O", 0.6258, 0.5136, 0.8431], ["O", 0.3646, 0.126, 0.2262], ["O", 0.8627, 0.7642, 0.3587], ["O", 0.4009, 0.6233, 0.7649], ["Ti", 0.8, 0.918, 0.3605], ["Sr", 0.1643, 0.5776, 0.3946], ["O", 0.9925, 0.1474, 0.611], ["Sr", 0.859, 0.5358, 0.8426], ["O", 0.788, 0.6806, 0.4778], ["O", 0.395, 0.6324, 0.6158], ["O", 0.9517, 0.5608, 0.7538], ["O", 0.0461, 0.3744, 0.689], ["O", 0.5787, 0.971, 0.7706], ["O", 0.4466, 0.3293, 0.7527], ["O", 0.0145, 0.7966, 0.8455], ["O", 0.6526, 0.285, 0.806], ["Sr", 0.8111, 0.5368, 0.406], ["O", 0.1209, 0.9291, 0.2931], ["H", 0.6986, 0.1221, 0.2008], ["H", 0.3364, 0.9492, 0.2326], ["H", 0.47, 0.6005, 0.199], ["H", 0.4511, 0.3588, 0.2002], ["H", 0.7751, 0.8899, 0.883], ["H", 0.0102, 0.3604, 0.8799], ["H", 0.9882, 0.8366, 0.8748], ["H", 0.4937, 0.9173, 0.8899]]}, "definitions": "The barrier for holes is the channel's valence edge less the insulator's, and that for electrons is the insulator's conduction edge less the channel's. By our own rule, the glass's valence edge passes over one filled level for every 20 anions, which in oxides usually puts it 0.2 to 0.7 eV under the highest, and with nitrogen can put it further. Its conduction edge passes over up to as many empty levels that are spread over fewer than ten atoms.", "run_times": ["r²SCAN and HSE06 on the channel in our DFT code, 2 runs (3 to 12 atoms): 22 to 28 s each on 16 vCPUs (AMD EPYC, Intel Xeon).", "melt, quench and vibrations of the glass with PET-MAD, 6 runs (105 atoms): 3,037 to 3,179 s each on 4 vCPUs (AMD EPYC).", "r²SCAN relaxation of the glass in our DFT code, 6 runs (105 atoms): 158 to 1,038 s each on 16 vCPUs (AMD EPYC, Intel Xeon).", "levels of the glass in our DFT code, once with HSE06 and twice with dielectric-dependent PBE0, 6 runs (105 atoms): 430 to 1,844 s each on 16 vCPUs (AMD EPYC, Intel Xeon).", "melt and quench of the film with PET-MAD, 16 runs (127 atoms): 1,414 to 2,764 s each on 4 vCPUs (AMD EPYC, Intel Xeon).", "relaxation of the sheet on the film with PET-MAD and D3, 16 runs (163 atoms): 468 to 763 s each on 4 vCPUs (AMD EPYC).", "r²SCAN+rVV10 relaxation of the stack in our DFT code, 16 runs (163 atoms): 71 to 188 s each on 16 vCPUs (AMD EPYC, Intel Xeon)."]}